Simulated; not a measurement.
{"formula": "CsRbMoSeS2", "space_group": "C2/m", "property": "relaxed structure and formation energy", "method": {"name": "r²SCAN+rVV10", "program": "dft"}, "notes": ["The hull is built from a list of measured and predicted phases of these elements, in the same method. Most of those were relaxed by a learned potential and then loosely by DFT, which in a few left the potential's cell as it was.", "In our tests the cohesive energies of 22 transition metals missed by 0.4 eV per atom on average, and a compound carries its elements' errors in proportion.", "A label such as S1 counts that element's sites, in the structure's order.", "Our list of phases has no other structure of this formula, so none was compared.", "Without a U, the gap in r²SCAN+rVV10 of a compound with moments on an open d shell can be several times too narrow.", "r²SCAN+rVV10 can choose the wrong magnetic order, or give one to a crystal that really has none."], "values": {"formation_energy_eV_per_atom": -1.128, "energy_above_hull_meV_per_atom": 31, "cohesive_energy_eV_per_atom": 3.87, "band_gap_eV": 0.51, "gap_is_direct": false, "least_direct_gap_eV": 0.58, "density_g_per_cm3": 3.83, "volume_Å3_per_atom": 33.08, "magnetic_order": "antiferromagnetic", "kind_of_order_is_decided_in_this_method": true, "net_moment_μB_per_formula_unit": 0.0, "dimensions_of_bonding": 3, "is_polar": false, "nearest_neighbours_Å": {"Mo–S": 2.24, "Mo–Se": 2.37, "Rb–S": 3.31, "Cs–S": 3.56}, "neighbours": {"Cs": "5 S (1 at 3.56, 2 at 3.61 and 2 at 3.69 Å) and 2 Se at 3.61 Å", "Rb": "4 S (1 at 3.31, 1 at 3.36 and 2 at 3.53 Å) and 3 Se (1 at 3.45 and 2 at 3.59 Å)", "Mo": "3 S (1 at 2.24 and 2 at 2.31 Å), 1 Se at 2.37 Å and 1 Mo at 2.86 Å [MoS₃Se tetrahedron, angles 103 to 111°]", "Se": "1 Mo at 2.37 Å, 3 Rb (1 at 3.45 and 2 at 3.59 Å) and 2 Cs at 3.61 Å", "S1": "2 Mo at 2.31 Å (77° apart), 2 Rb at 3.53 Å and 2 Cs at 3.69 Å", "S2": "1 Mo at 2.24 Å, 2 Rb at 3.31 and 3.36 Å and 3 Cs (1 at 3.56 and 2 at 3.61 Å)"}, "lowest_mixture_of_other_formulas": [{"formula": "RbMo2S4", "space_group": "P1", "share_of_atoms": 0.389, "formation_energy_eV_per_atom": -1.075, "structure_is_by_analogy": true}, {"formula": "Cs3MoSe4", "space_group": "Pnma", "share_of_atoms": 0.222, "formation_energy_eV_per_atom": -1.133, "structure_is_by_analogy": true}, {"formula": "CsRbSe", "space_group": "Pnma", "share_of_atoms": 0.167, "formation_energy_eV_per_atom": -1.313, "structure_is_from": "Alexandria"}, {"formula": "Rb3MoS4", "space_group": "Pnma", "share_of_atoms": 0.148, "formation_energy_eV_per_atom": -1.199, "structure_is_by_analogy": true}, {"formula": "Cs3MoS4", "space_group": "Pnma", "share_of_atoms": 0.074, "formation_energy_eV_per_atom": -1.249, "structure_is_by_analogy": true}], "energy_above_that_mixture_meV_per_atom": 31}, "structure": {"cell": {"a": 13.782, "b": 7.121, "c": 10.055, "beta": 126.44}, "sites": [["Cs", "4i", 0.2127, 0, 0.8276], ["Rb", "4i", 0.4221, 0, 0.6441], ["Mo", "4i", 0.1082, 0, 0.1652], ["Se", "4i", 0.1115, 0, 0.4037], ["S", "4g", 0, 0.2543, 0], ["S", "4i", 0.2965, 0, 0.2377]], "relaxed_in": "r²SCAN+rVV10", "before_relaxation": {"source": "a calculated one from the Open Quantum Materials Database", "space_group": "P-1", "cell": {"a": 7.197, "b": 7.89, "c": 8.985, "alpha": 74.87, "beta": 67.23, "gamma": 63.68}, "sites": [["Cs", "2i", 0.1919, 0.4112, 0.1815], ["Rb", "2i", 0.4152, 0.7959, 0.3624], ["Mo", "2i", 0.1154, 0.9454, 0.838], ["Se", "2i", 0.1199, 0.1699, 0.5997], ["S", "2i", 0.2374, 0.0147, 0.0076], ["S", "2i", 0.31, 0.6453, 0.7689]]}}, "notes_on_the_results": {"notes": ["DFT reaches this structure both by itself and after a learned potential has taken the relaxation's first steps. No distortion of lower symmetry was looked for, except any that an order of spins or orbitals brings, so the crystal may be unstable against one.", "The crystal's relaxation began in space group P-1 with 12 atoms in the primitive cell, and ended within 0.03 Å of the higher symmetry of space group C2/m.", "Through its 1 Se and 3 S, Mo shares an edge with 1 Mo. That count leaves out Cs and Rb.", "The formation energy is relative to bcc Cs, bcc Rb, bcc Mo, trigonal Se and orthorhombic S₈.", "The band gap is indirect, from the zone-boundary point k = (1, 0, 0) to a point near k = (1, 0.2, −0.5). The least direct gap lies at the zone-boundary point k = (1, 0, −0.5). Here k is in the reciprocal axes of the conventional cell."], "on_the_method": {"known_error": "On compounds with a large volume per atom in our tests, it missed measured formation enthalpies by 0.06 eV per atom and volumes by 1.7% on average. Its competing phases and elements may have used any of our builds. Put on one zero, their energies agreed within 0.13 meV per atom in nine of ten, but about one magnetic run in fifty ended in another state."}}, "run_times": {"relaxation_and_ground_state": ["The learned potential PET-MAD, first guess at the structure, which DFT may not use (12 atoms): 16 s on 4 vCPUs (AMD EPYC).", "r²SCAN+rVV10 single point, 32 runs: from 5 s (12 atoms, 100 k-points, light settings) to 59 s (24 atoms, 48 k-points, spin-polarised, light settings) on 16 vCPUs, summing to 10 min.", "r²SCAN+rVV10 single point, 2 runs (12 atoms, light settings): 16 s (32 k-points) and 18 s (40 k-points) on 4 vCPUs (Intel Xeon).", "r²SCAN+rVV10 relaxation, 30 runs: from 9 s (12 atoms, 48 k-points, 5 steps) to 4.2 min (24 atoms, 60 k-points, spin-polarised, 7 steps) on 16 vCPUs, summing to 22 min.", "r²SCAN+rVV10 single point with band energies, 3 runs (12 atoms, 108 k-points, spin-polarised): from 21 s (bands at 30 k-points) to 50 s (bands at 203 k-points) on 16 vCPUs (AMD EPYC), summing to 94 s.", "Together these used 9.1 vCPU-hours."]}}